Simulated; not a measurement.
{"formula": "Ba3Fe2PdO9", "space_group": "P-3m1", "property": "lattice thermal conductivity", "of": {"temperature_K": 300}, "method": {"name": "the phonons' Boltzmann equation with three-phonon, four-phonon and isotope scattering but none by electrons or spins, and wave-like tunnelling between branches, on forces from r²SCAN+U", "program": "The DFT code, phono3py 4.13 and FourPhonon 1.3, with our own scripts for the force constants", "known_error": "In our test on six metals, against the lattice's part in published calculations that have the electrons' scattering, three came within 15% and three were about 2 to 4 times too high, and four carbides and nitrides that we checked for their high values were 4 to 9 times too high."}, "notes": ["The crystal is taken as perfectly ordered, and any mixing of its elements on one kind of site, as in a solid solution, would usually lower the conductivity, and greatly if their masses differ widely.", "The conductivity is a mean over directions, for the perfect lattice as it is at 0 K, whether or not that survives to this temperature.", "The force constants were fitted to the forces in 40 randomly displaced supercells, without the long-range forces of Born charges, which need a gap.", "The strongest bonds set the cubic forces' share, which says little of a loosely held atom.", "The carriers' medians are weighted by the heat that each mode carries, and that of the free path needn't be the product of the other two. These medians follow whichever modes still carry the heat, so more scattering can raise them.", "Branches are counted from the lowest at each wavevector.", "The phonons' mesh has 567 wavevectors, and a listed mode's share of the heat is that of all its equivalent wavevectors together. The modes nearest Γ also stand for the longer waves that the mesh misses, so their shares, and those of the lowest frequencies, depend on the mesh.", "Tunnelling between branches is in the conductivity, and is left out of the shares of the heat and of the medians.", "An element's sites are numbered in the order in which the structure lists them.", "The heat capacity and the diffusivity too are the vibrations' alone.", "The supercells' electrons are smeared by 0.2 eV, which weakens any anomaly that comes from the Fermi surface.", "Wavevectors q are in the reciprocal axes of the conventional cell.", "The remaining notes are on the crystal's structure and ground state.", "r²SCAN+U can choose the wrong magnetic order, or give one to a crystal that really has none."], "caution": "Some of these results are doubtful; see the notes after them.", "structure": {"cell": {"a": 5.641, "c": 6.934}, "sites": [["Ba", "1a", 0, 0, 0], ["Ba", "2d", "1/3", "2/3", 0.3359], ["Fe", "2d", "1/3", "2/3", 0.8381], ["Pd", "1b", 0, 0, 0.5], ["O", "3e", 0.5, 0, 0], ["O", "6i", 0.1686, 0.8314, 0.6693]], "relaxed_in": "r²SCAN+U (U = 2.5 eV on Fe)", "starting_structure": "a calculated one from the Alexandria database"}, "values": {"conductivity_W_per_m_K": 2.7, "isotopically_pure_conductivity_W_per_m_K": 2.7, "conductivity_in_100_nm_grains_W_per_m_K": 2.3, "frequency_below_which_heat_is_carried_in_100_nm_grains_cm-1": {"50%": 78, "90%": 223}, "percent_of_heat_by_the_lowest_three_branches_in_100_nm_grains": 70, "lattice_thermal_diffusivity_mm2_per_s": 0.96, "isochoric_heat_capacity_MJ_per_m3_K": 2.82, "heat_carriers": {"median_free_path_nm": 15, "median_speed_km_per_s": 3.2, "median_lifetime_ps": 4.3, "percent_of_heat_capacity_that_carries_half_the_heat": 0.63}, "frequency_below_which_heat_is_carried_cm-1": {"50%": 66, "90%": 192}, "percent_of_heat_by_frequency_cm-1": {"0 to 50": 36, "50 to 100": 41, "100 to 150": 9, "150 to 200": 5, "200 to 250": 3, "250 to 300": 2, "over 300": 4}, "percent_of_heat_by_branch": {"1": 15, "2": 33, "3": 28, "4": 4, "5": 3, "6": 1, "7 to 45": 17}, "modes_that_carry_the_most_heat": [{"branch": 3, "at": "q = (1/9, 0, 0)", "equivalent_wavevectors": 6, "frequency_cm-1": 46, "speed_km_per_s": 5.9, "lifetime_ps": 12, "percent_of_heat": 8.3}, {"branch": 2, "at": "q = (0, 1/9, 1/7)", "equivalent_wavevectors": 6, "frequency_cm-1": 38, "speed_km_per_s": 3.6, "lifetime_ps": 22, "percent_of_heat": 4.6}, {"branch": 3, "at": "q = (0, 0, 1/7)", "equivalent_wavevectors": 2, "frequency_cm-1": 43, "speed_km_per_s": 6.0, "lifetime_ps": 18, "percent_of_heat": 4.3}, {"branch": 2, "at": "q = (1/9, 0, 0)", "equivalent_wavevectors": 6, "frequency_cm-1": 27, "speed_km_per_s": 3.5, "lifetime_ps": 15, "percent_of_heat": 3.7}, {"branch": 1, "at": "q = (0, 1/9, 1/7)", "equivalent_wavevectors": 6, "frequency_cm-1": 38, "speed_km_per_s": 3.6, "lifetime_ps": 16, "percent_of_heat": 3.4}, {"branch": 3, "at": "q = (1/9, 0, 1/7)", "equivalent_wavevectors": 6, "frequency_cm-1": 62, "speed_km_per_s": 5.6, "lifetime_ps": 6.5, "percent_of_heat": 3.4}, {"branch": 2, "at": "q = (1/9, 0, 1/7)", "equivalent_wavevectors": 6, "frequency_cm-1": 37, "speed_km_per_s": 3.6, "lifetime_ps": 15, "percent_of_heat": 3.2}, {"branch": 2, "at": "q = (1/9, 1/9, 0)", "equivalent_wavevectors": 6, "frequency_cm-1": 48, "speed_km_per_s": 3.4, "lifetime_ps": 13, "percent_of_heat": 2.3}], "heat_capacity_weighted_anharmonic_linewidth_percent_of_frequency": 6.3, "cubic_forces_at_classical_thermal_displacements_percent_of_harmonic": 20, "four_phonon_percent_of_heat_carrying_phonons_scattering": 7, "tunnelling_percent_of_conductivity": 22}, "ground_state": {"method": "r²SCAN+U", "program": "dft", "energy_above_hull_meV_per_atom": 74, "magnetic_order": "antiferromagnetic", "kind_of_order_is_decided_in_this_method": false}, "notes_on_the_results": {"notes": ["Those differ slightly, which adds to the error of any difference between the runs, and can by itself fail a check.", "The conductivity is the same in every direction, to within 0.1%.", "The forces are those of the antiferromagnetic state that was calculated, at 0 K. Its spins or orbitals then have less symmetry than the crystal, so the fit averages the force constants over their domains, and misses the harmonic forces by 2.2%. Heat that the spins carry is left out, and so is their scattering of phonons. That scattering would lower the lattice's part, above all where the spins are disordered.", "In r²SCAN+U the crystal has no gap, or one of under 0.1 eV. Heat that electrons carry, which is most of a good metal's, is left out, and so is their scattering of phonons. In our test, InAs, InSb and black phosphorus, whose calculated gaps are under 0.1 eV, came within 13% of their measured conductivities. Cu, TiC and θ-TaN came within 15% of the lattice's part in published calculations that have that scattering, but W was 4 times as high. Al was about 2 to 3.5 times as high as published even without it. TiN, HfN, TaC and NbC, which were checked for their high values, were 4 to 9 times as high as published lattice parts.", "The conductivity would be 7% higher without four-phonon scattering, and unchanged in the relaxation-time approximation.", "Our own correction for the longest sound waves, which phono3py's mesh samples poorly, gives 12% of the conductivity.", "The grains' walls are taken to scatter every phonon. The conductivity in grains includes 0.60 W/(m K) of tunnelling, which was calculated again with the walls' scattering added to the modes' widths.", "Tunnelling isn't calculated again for the mean values without four-phonon scattering and with one isotope of each element, but is held at 0.60 W/(m K).", "By the fitted force constants, the lowest optical mode at Γ is 112 cm⁻¹, moving the atoms mostly perpendicular to c, with 73% of its kinetic energy on Ba (50% on Ba1 and 23% on Ba2) and 15% on O; and the lowest mode of the waves that double the cell, at A, is 72 cm⁻¹, moving the atoms mostly perpendicular to c, with 64% of its kinetic energy on Ba (64% on Ba2), 17% on Pd and 16% on O (16% on O2). A mode can be low because its atoms are heavy, so these shares needn't show which atom is held most loosely. But a separate calculation by frozen waves gave 39 cm⁻¹ for the lowest mode of the waves that double the cell. So at least one of the two calculations is off there, and the conductivity may be too.", "At 300 K its phonons are strongly damped. Heat then also shifts their frequencies, which is left out, and can change the value by a third or more.", "In its harmonic spectrum, by frozen waves, a mode at Γ or on the zone's boundary is too soft, beside the calculation's noise, to be sure of its frequency or that it's real.", "The remaining notes are on the crystal's structure and ground state.", "The magnetic order is undecided, since the lowest states are too close to rank with confidence.", "The ground state's Fermi level lies about 0.8 eV below a gap of about 0.6 eV, with 4 holes between them for every 30 atoms.", "The crystal comes out as a metal with its U, which suits insulators: a U favours moments, and an order of charges or orbitals that would open a gap can be missed."]}, "run_times": {"this_property": ["Drawing of randomly displaced supercells: 2 s on 4 vCPUs (AMD EPYC).", "r²SCAN+U single point, 44 runs (spin-polarised): from 2.5 min (90 atoms, 18 k-points) to 30 min (120 atoms, 18 k-points) on 16 vCPUs, summing to 5.9 h.", "r²SCAN+U single point (150 atoms, 20 k-points, spin-polarised): 21 min on 32 vCPUs (AMD EPYC).", "r²SCAN+U single point, with its SCF unconverged, 4 runs (150 atoms, 20 k-points, spin-polarised): 92 min to 3.6 h each on 32 vCPUs (AMD EPYC), summing to 10 h.", "r²SCAN+U single point, out of memory, 2 runs (150 atoms, 20 k-points, spin-polarised): 16 to 19 s each on 32 vCPUs (AMD EPYC).", "r²SCAN+U single point (150 atoms, 10 k-points, spin-polarised): 65 min on 16 vCPUs (AMD EPYC).", "phono3py and FourPhonon, phonon Boltzmann transport with three-phonon scattering and randomly sampled four-phonon processes, after a fit of force constants to given forces (15 atoms, 567 three-phonon q-points): 14 min on 16 vCPUs (AMD EPYC).", "Together these used 452 vCPU-hours."]}}